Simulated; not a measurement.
{"formula": "InAl7N8", "space_group": "Cm", "property": "a dopant's or impurity's charge states, levels and formation energy", "of": {"defect": "Mo on In's site"}, "series": ["Guests on In's site in InAl7N8 (Cm)", "Mo on In's site in different crystals"], "results": {"r²SCAN": {"method": {"name": "r²SCAN supercell at one k-point, searched from several starting structures in PBEsol, corrected for its size, and set against HSE06's band edges, with the energies of the states that are stable or nearly so from a larger supercell of 128 atoms", "program": "VASP 6.6.1 for the supercells and the alignment of the band edges, and our DFT code for the host's permittivities, gap in HSE06 and competing phases, with our own scripts for the search, the relaxations and the size correction", "known_error": "As it's run here, against 33 measured levels of 4d and 5d metals on a site (21 in Si or Ge), this method was 0.18 eV off on average, or 14% of the gap (35% at worst), and mostly too high, where guessing mid-gap is 26% off. Any that it didn't find in the gap (5) count as at its edge. That passed our mark. The tests of the method as it's run here weren't blind: the calculation, and our rules for which values count, were refined after results on those cases had been seen, though nothing was fitted to them. Formation energies were checked only for 8 interstitial 3d metals in Si, and were 0.43 eV (16%) from measured ones on average, and mostly too low.", "formation_energies": "They are VASP's, all lowered by 0.01 eV, which is our DFT code's difference from it on single points at a charge of +1, each with its own elements. That is because VASP's PAW files here are lighter."}, "values": {"host_band_gap_in_HSE06_eV": 4.53, "stable_charges": [3, 2, 1, 0, -1], "transition_levels": [{"charges": "+3/+2", "above_valence_band_eV": 1.24, "below_conduction_band_eV": 3.29}, {"charges": "+2/+1", "above_valence_band_eV": 1.81, "below_conduction_band_eV": 2.72}, {"charges": "+1/0", "above_valence_band_eV": 3.77, "below_conduction_band_eV": 0.76}, {"charges": "0/-1", "above_valence_band_eV": 4.34, "below_conduction_band_eV": 0.19}], "formation_energy_with_fermi_level_at_valence_band_top_eV": {"+3": -3.75, "+2": -2.51, "+1": -0.7, "0": 3.07, "-1": 7.4, "-2": 12.37}, "formation_energy_with_fermi_level_in_mid_gap_eV": 1.56, "growth_for_these_energies": {"chemical_potentials_from_elements_at_0_K_eV": {"Mo": -1.11, "In": 0.0}, "in_equilibrium_with": ["the phases into which the crystal would decompose, in its place", "elemental In", "solid InN from the Materials Project", "solid Al₂Mo₃N₆ (structure from our own calculations)", "solid AlN from the Materials Project"]}, "unpaired_electrons": {"+3": 0, "+2": 1, "+1": 2, "0": 3, "-1": 4}, "capture_of_a_carrier": {"charge_before": 2, "captures": "electron", "zero_phonon_line_eV": 2.72, "relaxation_energy_eV": 0.67, "mean_phonon_energy_meV": 93, "huang_rhys_factor": 7.2, "classical_barrier_to_nonradiative_capture_eV": 1.56, "emission_peak_if_radiative_eV": 2.04, "emission_width_at_300_K_eV": 0.6}}, "bader_charges": {"method": "Bader's partition of r²SCAN's density in our DFT code, on VASP's structures and spins, in units of e. They are usually much smaller than formal charges.", "by_the_cell's_charge": {"+3": {"guest": 2.32, "atom_that_it_replaces": 1.54, "nearest_neighbours": [{"element": "N", "count": 4, "mean_charge": -1.9, "in_the_perfect_crystal": -2.27}]}, "+2": {"guest": 2.08, "atom_that_it_replaces": 1.54, "nearest_neighbours": [{"element": "N", "count": 4, "mean_charge": -2.03, "in_the_perfect_crystal": -2.27}]}, "+1": {"guest": 1.82, "atom_that_it_replaces": 1.54, "nearest_neighbours": [{"element": "N", "count": 4, "mean_charge": -2.15, "in_the_perfect_crystal": -2.27}]}, "0": {"guest": 1.45, "atom_that_it_replaces": 1.54, "nearest_neighbours": [{"element": "N", "count": 4, "mean_charge": -2.23, "in_the_perfect_crystal": -2.27}]}, "−1": {"guest": 1.11, "atom_that_it_replaces": 1.54, "nearest_neighbours": [{"element": "N", "count": 4, "mean_charge": -2.32, "in_the_perfect_crystal": -2.27}]}}}, "second_code": {"method": "Our DFT code repeated the stable states in r²SCAN as single points on VASP's structures and spins, with its own PAW files and its own energies of the elements. It then searched each for a lower electronic state, with the spin free and the atoms held. The structures, the band edges, any change in a larger supercell and any hydrogen-like estimate are taken from the first calculation, so those aren't checked.", "levels_above_valence_band": {"(+3/+2)": {"VASP_eV": 1.24, "dft_eV": 1.25, "difference_as_percent_of_the_gap": 0.4}, "(+2/+1)": {"VASP_eV": 1.81, "dft_eV": 1.83, "difference_as_percent_of_the_gap": 0.3}, "(+1/0)": {"VASP_eV": 3.77, "dft_eV": 3.78, "difference_as_percent_of_the_gap": 0.2}, "(0/−1)": {"VASP_eV": 4.34, "dft_eV": 4.34, "difference_as_percent_of_the_gap": 0.1}}, "formation_energy_from_the_elements_in_mid_gap": {"VASP_eV": 0.46, "dft_eV": 0.45, "difference_as_percent": -1.3}, "search_by_charge": {"+3": "It found no state more than 0.05 eV lower.", "+2": "It found no state more than 0.05 eV lower.", "+1": "It found no state more than 0.05 eV lower.", "0": "It found no state more than 0.05 eV lower.", "−1": "It found no state more than 0.05 eV lower."}}, "g0w0": {"method": "Our DFT code ran G₀W₀ from r²SCAN, without spin–orbit coupling, on the host's own cell, with a k-mesh of 3×3×3, and on the defect's closed shells, with the supercell's 64 sites and one k-point. A closed shell's quasiparticle gives the level with the atoms held, and our own code corrects that for the cell's size, taking its charge as a point. VASP's energy of the relaxation that follows is added where an electron leaves, and subtracted where one arrives. A level that takes several electrons at once is the mean of its steps. These levels weren't converged in the cell's size or checked against measurements, and a d or f level can depend strongly on the functional from which G₀W₀ starts.", "host's_gap_eV": 5.17, "levels": {"(+3/+2)": {"r²SCAN's_level_as_percent_of_HSE06's_gap": 27, "G₀W₀'s_level_above_its_valence_band_eV": 1.29, "as_percent_of_its_gap": 25, "steps": [{"from_charge": 3, "to_charge": 2, "G₀W₀'s_level_with_the_atoms_held_eV": 1.85, "r²SCAN's_relaxation_energy_eV": 0.64, "change_in_a_larger_supercell_eV": 0.08}]}}}}, "HSE06": {"method": {"name": "HSE06 supercell at one k-point, with the atoms relaxed from where r²SCAN left them after a search in PBEsol, and corrected for its size, with r²SCAN's changes of energy in a larger supercell of 128 atoms", "program": "Our DFT code, after the semilocal runs in VASP 6.6.1, with our own scripts for the search, the relaxations and the size correction", "known_error": "As it's run here, against 33 measured levels of 4d and 5d metals on a site (21 in Si or Ge), this method was 0.12 eV off on average, or 10% of the gap (32% at worst), and mostly too high, where guessing mid-gap is 26% off. Any that it didn't find in the gap (6) count as at its edge. That passed our mark. The tests of the method as it's run here weren't blind: the calculation, and our rules for which values count, were refined after results on those cases had been seen, though nothing was fitted to them."}, "values": {"host_band_gap_eV": 4.54, "stable_charges": [3, 2, 1, 0, -1], "transition_levels": [{"charges": "+3/+2", "above_valence_band_eV": 1.02, "below_conduction_band_eV": 3.52}, {"charges": "+2/+1", "above_valence_band_eV": 1.66, "below_conduction_band_eV": 2.88}, {"charges": "+1/0", "above_valence_band_eV": 3.65, "below_conduction_band_eV": 0.89}, {"charges": "0/-1", "above_valence_band_eV": 4.23, "below_conduction_band_eV": 0.31}]}}, "DD-RSH-CAM": {"method": {"name": "DD-RSH-CAM supercell at one k-point, with the atoms relaxed from where r²SCAN left them after a search in PBEsol, and corrected for its size, with r²SCAN's changes of energy in a larger supercell of 128 atoms", "program": "Our DFT code, after the semilocal runs in VASP 6.6.1, with our own scripts for the search, the relaxations and the size correction", "known_error": "As it's run here, against 31 measured levels of 4d and 5d metals on a site (21 in Si or Ge), this method was 0.17 eV off on average, or 13% of the gap (32% at worst), and mostly too high, where guessing mid-gap is 25% off. Any that it didn't find in the gap (6) count as at its edge. That passed our mark. It gave no value for 2 more. The tests of the method as it's run here weren't blind: the calculation, and our rules for which values count, were refined after results on those cases had been seen, though nothing was fitted to them."}, "values": {"host_band_gap_eV": 5.22, "stable_charges": [3, 2, 1, 0, -1], "transition_levels": [{"charges": "+3/+2", "above_valence_band_eV": 1.41, "below_conduction_band_eV": 3.81}, {"charges": "+2/+1", "above_valence_band_eV": 1.97, "below_conduction_band_eV": 3.24}, {"charges": "+1/0", "above_valence_band_eV": 4.17, "below_conduction_band_eV": 1.05}, {"charges": "0/-1", "above_valence_band_eV": 4.72, "below_conduction_band_eV": 0.49}], "capture_of_a_carrier": {"charge_before": 2, "captures": "electron", "zero_phonon_line_eV": 3.24, "relaxation_energy_eV": 0.79, "mean_phonon_energy_meV": 97, "huang_rhys_factor": 8.1, "classical_barrier_to_nonradiative_capture_eV": 1.9, "emission_peak_if_radiative_eV": 2.45, "emission_width_at_300_K_eV": 0.67}}}}, "formation_energy_from_the_elements_in_mid_gap": {"about": "The guest comes from its element at 0 K, and any atom that it replaces returns to its own, so no compound limits their chemical potentials. The Fermi level is in the middle of HSE06's gap, and each method has its own lowest charge there. The elements have r²SCAN's structures and magnetic orders in each method, but for weak moments and moves worth under 0.05 eV, and any change that r²SCAN found in a larger supercell is added in each. Unless it's noted otherwise, the r²SCAN and rev-vdW-DF2 values are VASP's, shifted by our DFT code's difference from it on single points in r²SCAN. The HSE06 value comes from the same code and supercells as its levels, with no dispersion forces. The rev-vdW-DF2 value comes from single points in VASP on r²SCAN's structures and spins, at each charge within 0.5 eV of the lowest in r²SCAN. HSE06's and rev-vdW-DF2's formation energies haven't been checked against measurements. HSE06's value rests on elemental Mo, and a hybrid is poorly suited to a metal with partly filled d bands.", "r²SCAN": {"program": "VASP, shifted towards our DFT code", "charge": 1, "energy_eV": 0.45}, "HSE06": {"program": "our DFT code", "charge": 1, "energy_eV": 0.34, "by_charge_with_fermi_level_at_valence_band_top_eV": {"+3": -4.6, "+2": -3.59, "+1": -1.93, "0": 1.72, "−1": 5.95}}, "rev-vdW-DF2": {"program": "VASP, shifted towards our DFT code", "charge": 1, "energy_eV": 0.64}, "agreement": {"on_the_sign": "they agree", "spread_eV": 0.3, "spread_as_percent_of_the_mean_size": 63}}, "explaining_quantities": {"about": "These are for the first supercell, and the charges that came out stable, except those whose energy is only an estimate. Each functional relaxes from the last one's structure, and stops once it's predicted to gain under 8 meV more (16 in r²SCAN, after its first step), so distances may be a few hundredths of an Å off its own minimum, or still the last one's. One k-point can split bonds that should be equal, by as much as 6% for a soft centre in a narrow gap, and so a splitting of that size doesn't show a real distortion. A guest's move off its site may be false too. Orbitals are Kohn–Sham ones at the supercell's one k-point, which misses the band edges, and count from that functional's own valence-band top with no correction for the cell's charge, so they aren't transition levels. The nearest atoms needn't all be bonded.", "host_band_edges_on_r²SCAN's_structure_with_the_mean_potentials_aligned": {"r²SCAN": {"valence_band_top_eV": 0.0, "conduction_band_bottom_eV": 3.81}, "HSE06": {"valence_band_top_eV": -0.63, "conduction_band_bottom_eV": 3.9}}, "host_static_permittivity_in_r²SCAN_principal_values": [8.3, 8.3, 9.5], "r²SCAN": {"moments_and_shares": "within VASP's atomic spheres", "nearest_atoms_of_the_replaced_atom_Å": {"N": [2.08, 2.08, 2.09, 2.11]}, "by_charge": {"+3": {"nearest_atoms_Å": {"N": [1.86, 1.86, 1.87, 1.88]}, "guest_off_its_site_Å": 0.05, "largest_move_of_a_host_atom_Å": 0.27, "the_cell's_moment_μB": 0, "highest_filled_orbital": {"eV": -0.29, "percent_on_the_guest": 0}, "lowest_empty_orbital": {"eV": 1.75, "percent_on_the_guest": 73}}, "+2": {"nearest_atoms_Å": {"N": [1.91, 1.91, 1.94, 1.95]}, "guest_off_its_site_Å": 0.07, "largest_move_of_a_host_atom_Å": 0.22, "the_cell's_moment_μB": 1, "moment_on_the_guest_μB": 0.8, "highest_filled_orbital": {"eV": 1.45, "percent_on_the_guest": 72}, "lowest_empty_orbital": {"eV": 1.94, "percent_on_the_guest": 74}}, "+1": {"nearest_atoms_Å": {"N": [1.97, 1.97, 1.97, 2.05]}, "guest_off_its_site_Å": 0.11, "largest_move_of_a_host_atom_Å": 0.17, "the_cell's_moment_μB": 2, "moment_on_the_guest_μB": 1.6, "highest_filled_orbital": {"eV": 1.73, "percent_on_the_guest": 74}, "lowest_empty_orbital": {"eV": 3.67, "percent_on_the_guest": 67}}, "0": {"nearest_atoms_Å": {"N": [1.98, 2.0, 2.02, 2.17]}, "guest_off_its_site_Å": 0.19, "largest_move_of_a_host_atom_Å": 0.1, "the_cell's_moment_μB": 3, "moment_on_the_guest_μB": 2.05, "highest_filled_orbital": {"eV": 2.76, "percent_on_the_guest": 58}, "lowest_empty_orbital": {"eV": 3.75, "percent_on_the_guest": 69}}, "-1": {"nearest_atoms_Å": {"N": [2.04, 2.09, 2.14, 2.18]}, "guest_off_its_site_Å": 0.18, "largest_move_of_a_host_atom_Å": 0.11, "the_cell's_moment_μB": 4, "moment_on_the_guest_μB": 2.58, "highest_filled_orbital": {"eV": 3.07, "percent_on_the_guest": 64}, "lowest_empty_orbital": {"eV": 4.03, "percent_on_the_guest": 72}}}}, "HSE06": {"moments_and_shares": "Hirshfeld's and Voronoi's, in our DFT code", "nearest_atoms_of_the_replaced_atom_Å": {"N": [2.08, 2.08, 2.08, 2.11]}, "by_charge": {"+3": {"nearest_atoms_Å": {"N": [1.85, 1.85, 1.85, 1.86]}, "guest_off_its_site_Å": 0.04, "largest_move_of_a_host_atom_Å": 0.28, "the_cell's_moment_μB": 0, "highest_filled_orbital": {"eV": -0.3, "percent_on_the_guest": 0}, "lowest_empty_orbital": {"eV": 2.79, "percent_on_the_guest": 54}}, "+2": {"nearest_atoms_Å": {"N": [1.89, 1.89, 1.91, 1.93]}, "guest_off_its_site_Å": 0.06, "largest_move_of_a_host_atom_Å": 0.23, "the_cell's_moment_μB": 1, "moment_on_the_guest_μB": 0.73, "highest_filled_orbital": {"eV": 1.36, "percent_on_the_guest": 52}, "lowest_empty_orbital": {"eV": 3.11, "percent_on_the_guest": 56}}, "+1": {"nearest_atoms_Å": {"N": [1.96, 1.96, 1.96, 2.04]}, "guest_off_its_site_Å": 0.1, "largest_move_of_a_host_atom_Å": 0.17, "the_cell's_moment_μB": 2, "moment_on_the_guest_μB": 1.5, "highest_filled_orbital": {"eV": 1.66, "percent_on_the_guest": 56}, "lowest_empty_orbital": {"eV": 4.64, "percent_on_the_guest": 39}}, "0": {"nearest_atoms_Å": {"N": [1.98, 1.99, 2.02, 2.17]}, "guest_off_its_site_Å": 0.18, "largest_move_of_a_host_atom_Å": 0.09, "the_cell's_moment_μB": 3, "moment_on_the_guest_μB": 2.04, "highest_filled_orbital": {"eV": 3.04, "percent_on_the_guest": 40}, "lowest_empty_orbital": {"eV": 4.69, "percent_on_the_guest": 42}}, "-1": {"nearest_atoms_Å": {"N": [2.04, 2.09, 2.13, 2.16]}, "guest_off_its_site_Å": 0.16, "largest_move_of_a_host_atom_Å": 0.1, "the_cell's_moment_μB": 4, "moment_on_the_guest_μB": 2.61, "highest_filled_orbital": {"eV": 3.34, "percent_on_the_guest": 44}, "lowest_empty_orbital": {"eV": 5.08, "percent_on_the_guest": 46}}}}, "DD-RSH-CAM": {"moments_and_shares": "Hirshfeld's and Voronoi's, in our DFT code", "nearest_atoms_of_the_replaced_atom_Å": {"N": [2.08, 2.08, 2.08, 2.11]}, "by_charge": {"+3": {"nearest_atoms_Å": {"N": [1.84, 1.84, 1.85, 1.85]}, "guest_off_its_site_Å": 0.04, "largest_move_of_a_host_atom_Å": 0.29, "the_cell's_moment_μB": 0, "highest_filled_orbital": {"eV": -0.3, "percent_on_the_guest": 0}, "lowest_empty_orbital": {"eV": 3.77, "percent_on_the_guest": 53}}, "+2": {"nearest_atoms_Å": {"N": [1.89, 1.89, 1.92, 1.93]}, "guest_off_its_site_Å": 0.06, "largest_move_of_a_host_atom_Å": 0.23, "the_cell's_moment_μB": 1, "moment_on_the_guest_μB": 0.76, "highest_filled_orbital": {"eV": 1.08, "percent_on_the_guest": 49}, "lowest_empty_orbital": {"eV": 3.99, "percent_on_the_guest": 56}}, "+1": {"nearest_atoms_Å": {"N": [1.95, 1.95, 1.95, 2.03]}, "guest_off_its_site_Å": 0.09, "largest_move_of_a_host_atom_Å": 0.17, "the_cell's_moment_μB": 2, "moment_on_the_guest_μB": 1.54, "highest_filled_orbital": {"eV": 1.42, "percent_on_the_guest": 53}, "lowest_empty_orbital": {"eV": 5.57, "percent_on_the_guest": 37}}, "0": {"nearest_atoms_Å": {"N": [1.99, 1.99, 2.03, 2.17]}, "guest_off_its_site_Å": 0.17, "largest_move_of_a_host_atom_Å": 0.07, "the_cell's_moment_μB": 3, "moment_on_the_guest_μB": 2.11, "highest_filled_orbital": {"eV": 3.09, "percent_on_the_guest": 41}, "lowest_empty_orbital": {"eV": 5.56, "percent_on_the_guest": 41}}, "-1": {"nearest_atoms_Å": {"N": [2.05, 2.1, 2.14, 2.17]}, "guest_off_its_site_Å": 0.14, "largest_move_of_a_host_atom_Å": 0.09, "the_cell's_moment_μB": 4, "moment_on_the_guest_μB": 2.71, "highest_filled_orbital": {"eV": 3.37, "percent_on_the_guest": 45}, "lowest_empty_orbital": {"eV": 5.99, "percent_on_the_guest": 44}}}}}, "structure": {"host": {"relaxed_in": "r²SCAN", "relaxed_by": "our DFT code", "cell": {"a": 10.17, "b": 6.315, "c": 7.464, "beta": 132.77}, "sites": [["In", "2a", 0, 0, 0], ["Al", "2a", 0.0872, 0, 0.6678], ["Al", "2a", 0.5008, 0, 0.0076], ["Al", "2a", 0.5767, 0, 0.6676], ["Al", "4b", 0.2497, 0.2528, 0.5039], ["Al", "4b", 0.3373, 0.2498, 0.1753], ["N", "2a", 0.2086, 0, 0.0022], ["N", "2a", 0.277, 0, 0.6695], ["N", "2a", 0.6919, 0, 0.0059], ["N", "2a", 0.7506, 0, 0.6437], ["N", "4b", 0.0273, 0.2674, 0.1858], ["N", "4b", 0.439, 0.2528, 0.5054]], "starting_structure": "an ordered model of a disordered alloy, made by putting other elements into a structure from the Materials Project or the Crystallography Open Database and relaxing it with the learned potential PET-OMat"}, "defect_in_r²SCAN": {"supercell_vectors_Å": [[-5.07, 6.315, 5.478], [5.07, 6.315, -5.478], [-5.1, 6.315, -5.481]], "the_16_nearest_atoms_from_the_guest_by_charge_Å": {"+3": [["N", -0.57, 1.53, 0.9], ["N", -0.57, -1.53, 0.9], ["N", -0.61, 0.0, -1.77], ["N", 1.88, 0.0, -0.01], ["N", -3.15, 0.0, 0.01], ["Al", -2.59, -1.57, 0.93], ["Al", -2.59, 1.57, 0.93], ["Al", 0.04, 1.63, -2.74], ["Al", 0.04, -1.63, -2.74], ["Al", 2.55, 1.65, 0.98], ["Al", 2.56, -1.65, 0.98], ["Al", 0.04, 3.21, -0.03], ["Al", 0.04, -3.21, -0.03], ["Al", 0.05, 1.57, 2.8], ["Al", 0.05, -1.57, 2.8], ["Al", -2.66, 0.0, -1.83]], "+2": [["N", -0.54, 1.6, 0.89], ["N", -0.54, -1.6, 0.89], ["N", -0.65, 0.0, -1.82], ["N", 1.95, 0.0, 0.01], ["N", -3.11, 0.0, 0.01], ["Al", -2.54, -1.57, 0.93], ["Al", -2.54, 1.57, 0.93], ["Al", 0.05, -1.59, -2.74], ["Al", 0.05, 1.59, -2.74], ["Al", 0.06, 1.58, 2.76], ["Al", 0.06, -1.58, 2.76], ["Al", 2.57, 1.61, 0.96], ["Al", 2.57, -1.61, 0.96], ["Al", -2.61, 0.0, -1.84], ["Al", 0.06, -3.2, -0.03], ["Al", 0.06, 3.2, -0.03]], "+1": [["N", -0.53, -1.63, 0.98], ["N", -0.53, 1.63, 0.98], ["N", -0.6, 0.0, -1.88], ["N", 2.05, 0.0, 0.02], ["N", -3.04, 0.0, 0.03], ["Al", -2.46, -1.58, 0.96], ["Al", -2.46, 1.59, 0.96], ["Al", -2.54, 0.0, -1.83], ["Al", 0.09, -1.58, -2.72], ["Al", 0.09, 1.58, -2.72], ["Al", 0.09, -3.17, 0.02], ["Al", 0.09, 3.17, 0.02], ["Al", 2.61, -1.58, 0.96], ["Al", 0.1, 1.59, 2.77], ["Al", 0.1, -1.59, 2.77], ["Al", 2.61, 1.58, 0.96]], "0": [["N", -0.72, -1.47, 1.11], ["N", -0.77, 0.21, -1.84], ["N", 2.01, 0.19, 0.09], ["N", -0.65, 1.79, 1.04], ["Al", -0.03, -1.38, -2.56], ["Al", -0.04, -2.91, 0.07], ["Al", 2.49, -1.41, 1.02], ["Al", 2.52, 0.17, -1.75], ["Al", -2.61, -1.4, 1.05], ["Al", -0.06, 1.77, -2.64], ["Al", -2.67, 0.19, -1.75], ["Al", -0.05, -1.41, 2.87], ["N", -3.19, 0.17, 0.1], ["Al", 2.48, 1.77, 1.04], ["Al", -2.53, 1.74, 1.02], ["Al", -0.05, 1.76, 2.81]], "-1": [["N", -0.85, -0.05, -1.85], ["N", 2.08, -0.03, 0.2], ["N", -0.7, 1.61, 1.23], ["N", -0.7, -1.67, 1.21], ["Al", -0.04, 1.52, -2.47], ["Al", -0.04, -1.6, -2.49], ["Al", 2.51, -0.03, -1.64], ["Al", -0.04, 3.03, 0.2], ["Al", -0.05, -3.11, 0.2], ["Al", 2.49, 1.54, 1.14], ["Al", -2.7, -0.04, -1.66], ["Al", 2.49, -1.61, 1.14], ["Al", -2.57, 1.53, 1.15], ["Al", -2.56, -1.59, 1.14], ["N", -3.22, -0.03, 0.2], ["Al", -0.05, 1.54, 2.95]]}}}, "notes": {"on all the methods": ["Charges from +3 to −3 were calculated, in a supercell of 64 atoms whose images lie 9.8 Å apart. There, at one mean-value k-point, away from Γ, VASP relaxed 66 defect structures with PBEsol, and then, with r²SCAN, the best at each charge that the defect held. A relaxation stops, often at its first step in the second functional, once it is predicted to gain under 4 meV more in the first or 8 meV in the second (16 after its first step), and that gain is counted. One that runs out of steps may have up to 50 meV left. The size correction (after Kumagai and Oba) uses a static permittivity of 8.3 to 9.5 by axis. Of the structures in PBEsol, 24 began from random distortions, at charges of +3, +2, +1, 0, −1 and −2. Where PBEsol left other forms near the best there, the lowest few were relaxed in r²SCAN too. Last, one in PBEsol began from the best structure of a nearby charge. That stage found no clearly lower state that is counted.", "Only the nearest neighbours are listed, so longer bonds may be left out.", "Every value leaves out spin–orbit coupling, which in r²SCAN hardly changes the host's gap.", "The host was relaxed with its symmetry kept. On a coarser k-mesh that both codes took, VASP's gap with the supercell's PAW files differs from our DFT code's in HSE06 by −0.011 eV (−0.2%), and in DD-RSH-CAM by −0.041 eV (−0.8%). The conduction-band bottom is set by our DFT code's gap, so depths below it from VASP's cells would change by as much against VASP's own.", "DD-RSH-CAM's share of exact exchange comes from the electronic permittivity in r²SCAN, and wasn't made self-consistent. Fitted to the screening in the random-phase approximation on r²SCAN's bands, its inverse range is 1.43 Å⁻¹.", "The search can still miss a lower structure. In 91 settled defects of a random sample, twelve further random starting structures at each charge that they held lowered the least energy at some Fermi level by over 0.1 eV in 11, in r²SCAN's first supercell. The median of those falls was 0.4 eV (17% of the gap), and the largest 1.9 eV. Counting unstable charges too, 27 of 424 states fell by over 0.1 eV. This record's values include no such further random structures.", "To scale any error here, 0.1 eV is 2.2% of this crystal's gap in HSE06. The tests and other runs of ours that the methods' notes cite mostly used earlier builds of the programs."], "on r²SCAN": ["Aligned by the mean electrostatic potential, HSE06's valence-band top lies 0.63 eV below r²SCAN's, and its conduction-band bottom 0.09 eV above r²SCAN's, whose gap is 3.81 eV with the supercell's settings. Unless it is said below, a deep level stays put while those edges move, so its depth changes by that edge's shift.", "With r²SCAN, VASP also relaxed the states that are stable or nearly so in a larger supercell, of 128 atoms whose images lie 12.0 Å apart, and corrected them likewise. That changed their energies by −0.04 eV at +3, +0.04 eV at +2, +0.03 eV at +1, +0.02 eV at 0 and +0.04 eV at −1. The results include those changes, while the structures and the relaxation that follows a capture are the first cell's. Any other charge takes the change of the nearest one that was repeated. Counting from the valence-band top, the first cell alone gave (+3/+2) at 1.16 eV; (+2/+1) at 1.82 eV; (+1/0) at 3.78 eV; (0/−1) at 4.32 eV.", "By these energies the crystal can't form from N₂ at 1000 K and 1 bar (−1.03 eV for N), so, of the growths that its competing phases allow, the one that needs the least of that gas is taken, whether or not it is the best. These energies put the crystal 45 meV per atom above its competing phases of other formulas, so it is taken as level with them, which narrows the chemical potentials' range or fixes them.", "At a charge of +2 the defect can capture an electron from the conduction-band bottom, which frees 2.72 eV. The atoms then move, by 1.0 amu^½ Å in mass-weighted distance, and give 0.67 eV to phonons, so the emission peaks at 2.04 eV. Of that relaxation, 0.24 eV is the correction for the cell's size, mostly for the ions' polarisation beyond it. The motion and its forces are only those within the cell. By the forces that set off that motion, the phonons' mean energy is 93 meV, and so the Huang–Rhys factor is 7.2. That makes the band 0.59 eV wide at half its height in the cold, and 0.60 eV at 300 K. The two states' parabolas cross 1.6 eV up, which is the classical barrier to capture without light. Any error in HSE06's gap passes into these energies. Stiff modes rule the phonons' mean energy, so the Huang–Rhys factor is a lower bound. This isn't the light of a transition within Mo's own d or f shells, which wasn't calculated. In our tests of an earlier version of this method in GaN, emission peaks were 0.15 to 0.9 eV too low, or 4 to 26% of its gap.", "Where Mo has a partly filled d or f shell, its levels are less sure, since r²SCAN misplaces such a shell.", "With the Fermi level at the valence-band top, the formation energy is 18.20 eV at a charge of −3. By these runs that charge is never stable, and in a larger cell the defect may not keep it.", "With the Fermi level less than 1.26 eV above the valence-band top its energy is below zero, so it would form until it had pushed the Fermi level back.", "The size correction reaches 2.2 eV in the first supercell, so the energy at a charge of +3 is less sure. HSE06 often makes so wide a gap too narrow, by a few tenths of an eV or, in the widest, by over 2 eV, so levels may lie further from one edge or both than is given, and one just inside the true gap may be missed. The edges' error also passes into the formation energies of charged states, and of those with a shallow or localised carrier.", "The chemical potentials rest on energies at 0 K in r²SCAN, by our DFT code, of the elements, the host and any competing phases, each relaxed within its symmetry and searched for lower magnetic states in small cells. Those phases were picked from lists of known and predicted crystals by earlier calculations and learned potentials' estimates, so one may have been missed. Unmeasured cells that seem to be only the host with a little of the guest weren't counted.", "The potentials depend on a compound of which our lists have no measured structure. If it isn't really so stable, the defect would usually cost less."], "on HSE06": ["Our DFT code then relaxed the perfect cell and eleven of the defect's structures in HSE06, on the same lattice. The perfect cell's atoms moved by up to 0.01 Å, which gained 0.01 eV, and the defect's structures were given the same moves beforehand. The valence-band top and the gap of 4.54 eV are HSE06's by our DFT code for the crystal's own cell, whose atoms were relaxed likewise, but on a k-mesh and with its symmetry kept. That widened the gap by 0.01 eV.", "At each structure's end our DFT code searched for a lower electronic state, with the net spin free. The atoms were held in that search, so it can miss a state that is lower only once they have moved. For the states that count it found none more than 0.03 eV lower.", "With r²SCAN, VASP also relaxed the states that are stable or nearly so in a larger supercell, of 128 atoms whose images lie 12.0 Å apart, and corrected them likewise. That changed their energies by −0.04 eV at +3, +0.04 eV at +2, +0.03 eV at +1, +0.02 eV at 0 and +0.04 eV at −1. HSE06 wasn't run in that cell, and its energies at those charges are given the same changes. Any other charge takes the change of the nearest one that was repeated.", "Counting from the valence-band top, the study from r²SCAN's energies, in HSE06's gap of 4.53 eV on r²SCAN's structure, has (+3/+2) at 1.24 eV; (+2/+1) at 1.81 eV; (+1/0) at 3.77 eV; (0/−1) at 4.34 eV.", "At a charge of +3, it has 4 N at 1.85 Å, where In had 4 N at 2.07 to 2.10 Å. At a charge of +2, with one unpaired electron and 73% of the atoms' spin on one Mo, it has 4 N at 1.89 to 1.93 Å, where In had 4 N at 2.07 to 2.10 Å. At a charge of +1, with two unpaired electrons and 75% of the atoms' spin on one Mo, it has 4 N at 1.96 to 2.04 Å, where In had 4 N at 2.07 to 2.10 Å. At a charge of 0, with three unpaired electrons and 68% of the atoms' spin on one Mo, it has 4 N at 1.98 to 2.17 Å, where In had 4 N at 2.07 to 2.10 Å. At a charge of −1, with four unpaired electrons and 65% of the atoms' spin on one Mo, it has 4 N at 2.04 to 2.16 Å, where In had 4 N at 2.07 to 2.10 Å.", "The defect's own relaxation in HSE06 gained 0.01 eV at +3, 0.01 eV at +2, 0.00 eV at +1, 0.01 eV at 0, 0.01 eV at −1, 0.01 eV at −2 and 0.01 eV at −3.", "Of that relaxation, 0.24 eV is the correction for the cell's size, mostly for the ions' polarisation beyond it. The motion and its forces are only those within the cell. By the forces that set off that motion, the phonons' mean energy is 98 meV, and so the Huang–Rhys factor is 8.2. That makes the band 0.66 eV wide at half its height in the cold, and 0.67 eV at 300 K. The two states' parabolas cross 1.4 eV up, which is the classical barrier to capture without light. Any error in HSE06's gap passes into these energies. Stiff modes rule the phonons' mean energy, so the Huang–Rhys factor is a lower bound. This isn't the light of a transition within Mo's own d or f shells, which wasn't calculated. This hybrid's light, as it's calculated here, wasn't checked against measurement.", "Where Mo has a partly filled d or f shell, its levels are less sure, since its starting structures and spins come from semilocal functionals, and a hybrid too can misplace such a shell.", "HSE06 often makes so wide a gap too narrow, by a few tenths of an eV or, in the widest, by over 2 eV, so levels may lie further from one edge or both than is given, and one just inside the true gap may be missed."], "on DD-RSH-CAM": ["Our DFT code then relaxed the perfect cell and eleven of the defect's structures in DD-RSH-CAM, on the same lattice. The perfect cell's atoms moved by up to 0.01 Å, which gained 0.01 eV, and the defect's structures were given the same moves beforehand. The valence-band top and the gap of 5.22 eV are DD-RSH-CAM's by our DFT code for the crystal's own cell, whose atoms were relaxed likewise, but on a k-mesh and with its symmetry kept. That widened the gap by 0.01 eV. DD-RSH-CAM's share of exact exchange falls from 100% at short range to 22% at long range, which is the inverse of the crystal's electronic permittivity, and is half way between at 0.3 Å.", "At each structure's end our DFT code searched for a lower electronic state, with the net spin free. The atoms were held in that search, so it can miss a state that is lower only once they have moved. For the states that count it found none more than 0.03 eV lower.", "With r²SCAN, VASP also relaxed the states that are stable or nearly so in a larger supercell, of 128 atoms whose images lie 12.0 Å apart, and corrected them likewise. That changed their energies by −0.04 eV at +3, +0.04 eV at +2, +0.03 eV at +1, +0.02 eV at 0 and +0.04 eV at −1. DD-RSH-CAM wasn't run in that cell, and its energies at those charges are given the same changes. Any other charge takes the change of the nearest one that was repeated.", "As the Fermi level rises through the gap, the defect's charge goes from +3 to +2, then +1, then 0, then −1. (+3/+2) lies 1.41 eV above the valence-band top and 3.81 eV below the conduction-band bottom. (+2/+1) lies 1.97 eV above the valence-band top and 3.24 eV below the conduction-band bottom. (+1/0) lies 4.17 eV above the valence-band top and 1.05 eV below the conduction-band bottom. (0/−1) lies 4.72 eV above the valence-band top and 0.49 eV below the conduction-band bottom.", "Counting from the valence-band top, the study from r²SCAN's energies, in HSE06's gap of 4.5 eV, has (+3/+2) at 1.24 eV; (+2/+1) at 1.81 eV; (+1/0) at 3.77 eV; (0/−1) at 4.34 eV. That puts (+3/+2) 3.29 eV, (+2/+1) 2.72 eV, (+1/0) 0.76 eV and (0/−1) 0.19 eV below HSE06's conduction-band bottom.", "At a charge of +3, it has 4 N at 1.85 Å, where In had 4 N at 2.07 to 2.11 Å. At a charge of +2, with one unpaired electron and 76% of the atoms' spin on one Mo, it has 4 N at 1.89 to 1.93 Å, where In had 4 N at 2.07 to 2.11 Å. At a charge of +1, with two unpaired electrons and 77% of the atoms' spin on one Mo, it has 4 N at 1.95 to 2.03 Å, where In had 4 N at 2.07 to 2.11 Å. At a charge of 0, with three unpaired electrons and 70% of the atoms' spin on one Mo, it has 4 N at 1.99 to 2.17 Å, where In had 4 N at 2.07 to 2.11 Å. At a charge of −1, with four unpaired electrons and 68% of the atoms' spin on one Mo, it has 4 N at 2.05 to 2.17 Å, where In had 4 N at 2.07 to 2.11 Å.", "The defect's own relaxation in DD-RSH-CAM gained 0.04 eV at +3, 0.02 eV at +2, 0.01 eV at +1, 0.02 eV at 0, 0.02 eV at −1, 0.03 eV at −2 and 0.03 eV at −3.", "At a charge of +2 the defect can capture an electron from the conduction-band bottom, which frees 3.24 eV. The atoms then move, by 1.0 amu^½ Å in mass-weighted distance, and give 0.79 eV to phonons, so the emission peaks at 2.45 eV. Of that relaxation, 0.25 eV is the correction for the cell's size, mostly for the ions' polarisation beyond it. The motion and its forces are only those within the cell. By the forces that set off that motion, the phonons' mean energy is 97 meV, and so the Huang–Rhys factor is 8.1. That makes the band 0.65 eV wide at half its height in the cold, and 0.67 eV at 300 K. The two states' parabolas cross 1.9 eV up, which is the classical barrier to capture without light. Any error in DD-RSH-CAM's gap passes into these energies. Stiff modes rule the phonons' mean energy, so the Huang–Rhys factor is a lower bound. This isn't the light of a transition within Mo's own d or f shells, which wasn't calculated. This hybrid's light, as it's calculated here, wasn't checked against measurement.", "Where Mo has a partly filled d or f shell, its levels are less sure, since its starting structures and spins come from semilocal functionals, and a hybrid too can misplace such a shell."]}, "run_times": ["HSE06 single point, with a search for lower states, in our DFT code, 2 runs (64 atoms): 89 to 153 s each on 8 vCPUs (AMD EPYC).", "HSE06 relaxation, with a search for lower states, in our DFT code, 12 runs (64 atoms): 68 to 1,398 s each on 8 vCPUs (AMD EPYC, Intel Xeon).", "HSE06 band edges of the host in our DFT code (16 atoms): 20 s on 16 vCPUs (AMD EPYC).", "HSE06 relaxation of the host's own cell in our DFT code (16 atoms): 82 s on 8 vCPUs (Intel Xeon).", "HSE06 band edges of the host in our DFT code (16 atoms): 69 s on 8 vCPUs (Intel Xeon).", "DD-RSH-CAM single point, with a search for lower states, in our DFT code, 2 runs (64 atoms): 201 to 554 s each on 8 vCPUs (AMD EPYC, Intel Xeon).", "DD-RSH-CAM relaxation, with a search for lower states, in our DFT code, 12 runs (64 atoms): 85 to 2,748 s each on 8 vCPUs (AMD EPYC, Intel Xeon).", "DD-RSH-CAM band edges of the host in our DFT code (16 atoms): 29 s on 16 vCPUs (AMD EPYC).", "DD-RSH-CAM relaxation of the host's own cell in our DFT code (16 atoms): 123 s on 8 vCPUs (Intel Xeon).", "DD-RSH-CAM band edges of the host in our DFT code (16 atoms): 55 s on 8 vCPUs (Intel Xeon).", "HSE06 single point of a reference in our DFT code, 2 runs (1 atoms): 24 to 58 s each on 8 vCPUs (AMD EPYC, Intel Xeon).", "r²SCAN single point, with a search for lower states, in our DFT code, 6 runs (64 atoms): 17 to 105 s each on 8 vCPUs (AMD EPYC, Intel Xeon).", "r²SCAN single point of a reference in our DFT code, 2 runs (1 atoms): 5 to 13 s each on 8 vCPUs (AMD EPYC, Intel Xeon).", "G₀W₀ of the host in our DFT code (16 atoms): 14 s on 16 vCPUs (AMD EPYC).", "G₀W₀ of a doped supercell in our DFT code (64 atoms): 61 s on 16 vCPUs (Intel Xeon)."]}